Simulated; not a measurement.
{"material": "amorphous SiO₂/largely crystalline HfO₂ with an oxide layer of 75% Ce and 25% Lu", "family": "dipole layers between amorphous silica and largely crystalline hafnia", "design": {"dopant": "Lu", "codopant": "Ce", "share": 75}, "added_cations_1e14_per_cm2": {"Ce": 5.44, "Lu": 1.81}, "method": "Learned potentials made this structure. NEP89 quenched the two films, and PET-MAD relaxed them, and then, with every mass set to 25 u, melted the middle of the stack at 5000 K, held it at 3200 K for 4.5 ps, cooled it to 1400 K in 9 ps and then to 100 K, and relaxed it. r²SCAN at 500 eV (PAW, Γ point, dipole correction) then relaxed it for up to 12 steps, towards 0.12 eV/Å. Atoms tagged 0 stayed where the potentials put them, and those tagged 2 moved as one body. The undoped stacks' and crystalline oxides' values were calculated beforehand in the DFT code, with the same PAW files. A threshold shift is the vacuum step of a blank, which is the same stack with a layer of HfO₂, less this stack's.", "check_against_measurements": "This method missed its check: for six elements, differences between mean shifts were 0.32 V off, where 0.25 was allowed and predicting no change gives 0.44. That supports a large change's direction, and not its size. The other quantities are unchecked. No measured shift was compared for Ce. No measured shift was compared for Lu.", "limits": "There is no silicon channel, gate metal or fixed charge, and the layer was put at the interface by hand. The potentials have no explicit long-range electrostatics. PET-MAD's energies favour large dipoles more than r²SCAN's do, so it probably exaggerates differences between layers. The slab's free faces can set its gap. The melt's height is fixed by an assumed volume for each oxide, which the added thickness mostly repeats.", "note": "This is one small glass. Its step scatters from glass to glass by 0.6 to 1.2 V, depending on the layer, so only the mean of many is a prediction. A state's shares are as the DFT code divides it among the atoms, and another division would give other shares.", "zero_of_the_shifts": "The blank only adds HfO₂ to HfO₂, which should shift nothing, yet its vacuum step lies 0.26 ± 0.05 V from that of the stack with no layer, for an unknown cause. So the zero of these shifts is unsure by about that much, and those from the blank were mostly more negative than the measured ones.", "threshold_shift_of_all_cells_V": {"mean": -0.427, "standard_error": 0.062, "cells": 127, "mean_from_the_stack_with_no_layer": -0.159}, "r2SCAN": {"vacuum_step_hafnia_less_silica_eV": -0.131, "slab_gap_eV": 1.185, "highest_filled_state_shares": {"O": 0.95, "Si": 0.0, "Hf": 0.04, "Ce": 0.0, "Lu": 0.0}, "lowest_empty_state_shares": {"O": 0.04, "Si": 0.0, "Hf": 0.0, "Ce": 0.96, "Lu": 0.0}, "threshold_shift_V": -1.418, "largest_force_left_eV_per_angstrom": 0.093, "dopants": {"Ce": {"effective_coordination_number": 5.26, "oxygen_bond_angstrom": 2.241, "share_of_its_oxygens_on_Si": 0.38, "share_of_its_oxygens_on_Hf": 0.66}, "Lu": {"effective_coordination_number": 5.72, "oxygen_bond_angstrom": 2.209, "share_of_its_oxygens_on_Si": 0.42, "share_of_its_oxygens_on_Hf": 0.67}}, "Si_O_Si_bridges": 41, "oxygens_on_one_Si": 14, "O_O_bonds": 0}, "structure_from_the_learned_potentials": {"cell_angstrom": [10.5, 10.5, 29.0], "elements": "O O Si O O O O O O O Si O O O Si Si O O Si Si O O Si Si O O Si O Si Si O Si Si Si Si Si O Si Si O Si O Si O O O O O Si O O O O O O Si O O O O O O O Si O O Si O O O O O Hf O O Hf O O O O O Hf Hf Hf O Hf O O O O Hf O O O Hf O O Hf Hf O O O O O O O Hf O O O Hf Hf Hf O O O O O O O O Hf O O O Hf Hf Hf O Hf O Hf O O Hf O O O O Hf Hf Hf O O Ce O O O O O Ce O O O O Ce Lu Lu O O O O Ce O Ce O Ce", "tags": "01011101001011010000100101111100011100000000010100001111011111011111100021121221221111222221221111221121121221112112212122112112122221121122122111111111111111111111111", "positions_angstrom": [[8.918, 8.432, 8.199], [5.185, 8.565, 11.509], [9.775, 1.052, 6.965], [7.919, 10.189, 9.948], [9.683, 8.439, 10.804], [3.223, 10.239, 12.053], [4.837, 8.443, 7.797], [3.356, 5.976, 11.596], [6.283, 1.078, 8.413], [0.777, 1.049, 6.378], [6.686, 7.532, 16.402], [5.702, 6.305, 5.368], [0.824, 0.407, 10.901], [5.058, 6.602, 9.808], [7.134, 6.383, 6.241], [8.415, 0.739, 14.393], [3.78, 4.45, 5.113], [2.109, 9.531, 5.253], [1.842, 8.138, 6.094], [5.511, 2.351, 7.767], [9.957, 4.618, 14.483], [2.535, 3.349, 7.067], [4.111, 5.93, 5.764], [8.699, 3.453, 10.304], [6.579, 3.515, 7.544], [9.411, 7.484, 13.42], [0.424, 1.473, 9.771], [4.331, 3.402, 11.61], [10.36, 7.935, 12.189], [8.486, 8.67, 9.748], [4.159, 5.885, 7.388], [8.142, 3.76, 7.266], [2.794, 3.078, 8.636], [1.621, 10.447, 12.243], [3.166, 4.396, 11.225], [2.04, 6.014, 12.571], [8.94, 2.442, 6.666], [2.239, 0.499, 5.951], [9.228, 8.556, 6.608], [8.087, 7.658, 5.839], [5.133, 6.892, 8.231], [8.111, 5.044, 6.241], [3.501, 2.99, 5.803], [4.367, 2.756, 8.836], [4.866, 2.257, 6.293], [10.145, 2.687, 10.522], [2.849, 6.98, 5.445], [8.559, 4.439, 11.542], [3.508, 9.333, 8.126], [3.264, 0.193, 7.232], [6.653, 6.576, 7.783], [2.259, 8.384, 7.663], [7.299, 7.7, 10.173], [3.006, 5.232, 18.34], [7.61, 0.998, 15.822], [4.403, 9.871, 11.044], [0.204, 7.961, 6.151], [2.549, 4.258, 9.725], [7.479, 2.278, 10.466], [6.467, 6.369, 12.266], [5.548, 0.572, 10.89], [6.719, 8.845, 15.51], [8.663, 4.085, 8.777], [6.85, 0.862, 9.909], [3.591, 9.732, 9.654], [0.766, 6.638, 11.812], [5.995, 7.232, 11.016], [1.814, 1.895, 9.092], [0.907, 9.077, 12.7], [9.102, 10.183, 6.356], [2.8, 1.732, 5.02], [9.939, 0.973, 8.585], [10.152, 8.067, 23.553], [6.745, 5.281, 18.446], [8.391, 10.446, 20.275], [6.652, 2.82, 23.556], [1.322, 5.268, 20.269], [1.405, 4.113, 23.927], [3.152, 1.344, 22.166], [4.85, 2.714, 20.106], [10.151, 9.319, 21.97], [3.152, 2.818, 23.553], [4.827, 1.285, 18.608], [10.059, 9.198, 19.792], [4.92, 8.025, 19.921], [10.352, 4.006, 16.434], [8.402, 1.674, 23.98], [3.152, 6.595, 22.168], [6.653, 6.594, 22.167], [8.401, 9.363, 23.928], [8.403, 5.482, 22.455], [8.346, 7.939, 20.026], [10.153, 6.597, 22.164], [1.401, 1.672, 23.978], [1.426, 1.28, 18.849], [6.492, 10.496, 18.268], [3.018, 10.473, 18.358], [10.195, 3.879, 19.874], [3.152, 8.068, 23.555], [4.902, 1.672, 23.979], [1.362, 10.457, 20.376], [8.449, 2.785, 19.819], [10.152, 1.346, 22.167], [10.143, 5.229, 18.196], [9.416, 10.017, 14.775], [4.903, 6.922, 23.98], [5.793, 0.099, 15.225], [6.651, 9.318, 21.971], [10.151, 4.069, 21.973], [8.652, 3.249, 16.607], [8.397, 6.48, 18.626], [6.655, 9.2, 19.797], [6.654, 8.067, 23.554], [3.075, 7.778, 18.04], [1.145, 6.677, 16.415], [4.898, 4.113, 23.928], [8.399, 4.114, 23.93], [10.007, 7.843, 18.114], [6.652, 1.345, 22.168], [4.866, 5.183, 20.322], [8.405, 6.922, 23.98], [4.902, 0.232, 22.455], [10.279, 0.068, 18.27], [3.041, 2.463, 18.319], [3.152, 4.068, 21.97], [3.135, 3.87, 19.852], [6.61, 3.84, 19.834], [1.401, 0.233, 22.452], [8.534, 5.266, 20.31], [4.902, 5.483, 22.455], [4.902, 9.362, 23.928], [8.401, 0.233, 22.455], [6.652, 4.067, 21.972], [2.372, 6.608, 13.99], [3.156, 9.072, 19.808], [1.4, 9.363, 23.926], [4.014, 9.525, 15.033], [5.228, 6.8, 16.3], [3.152, 9.317, 21.97], [10.152, 2.818, 23.556], [1.399, 6.553, 18.518], [1.401, 5.483, 22.455], [1.401, 6.922, 23.98], [4.862, 0.005, 20.297], [2.69, 0.858, 15.463], [7.022, 0.428, 13.532], [1.515, 9.373, 15.777], [6.804, 7.841, 18.039], [1.875, 4.316, 12.374], [4.609, 1.118, 16.523], [3.088, 7.7, 15.727], [1.364, 7.998, 19.942], [6.721, 3.964, 13.878], [0.103, 2.703, 18.132], [1.562, 1.068, 13.394], [8.321, 1.537, 17.96], [0.425, 2.944, 13.483], [4.868, 6.418, 18.528], [8.105, 6.709, 16.182], [6.422, 2.567, 18.221], [1.389, 2.696, 20.305], [4.619, 1.461, 14.023], [10.104, 8.304, 15.771], [1.172, 2.7, 15.503], [5.926, 2.449, 12.746], [9.127, 1.925, 13.61], [8.098, 5.492, 13.49]]}, "structure_after_r2SCAN": {"cell_angstrom": [10.5, 10.5, 29.0], "elements": "O O Si O O O O O O O Si O O O Si Si O O Si Si O O Si Si O O Si O Si Si O Si Si Si Si Si O Si Si O Si O Si O O O O O Si O O O O O O Si O O O O O O O Si O O Si O O O O O Hf O O Hf O O O O O Hf Hf Hf O Hf O O O O Hf O O O Hf O O Hf Hf O O O O O O O Hf O O O Hf Hf Hf O O O O O O O O Hf O O O Hf Hf Hf O Hf O Hf O O Hf O O O O Hf Hf Hf O O Ce O O O O O Ce O O O O Ce Lu Lu O O O O Ce O Ce O Ce", "tags": "01011101001011010000100101111100011100000000010100001111011111011111100021121221221111222221221111221121121221112112212122112112122221121122122111111111111111111111111", "positions_angstrom": [[8.918, 8.432, 8.199], [5.106, 8.667, 11.494], [9.775, 1.052, 6.965], [7.866, 10.235, 9.95], [9.626, 8.543, 10.79], [3.126, 10.356, 12.043], [4.837, 8.443, 7.797], [3.074, 6.178, 11.457], [6.283, 1.078, 8.413], [0.777, 1.049, 6.378], [6.231, 7.909, 16.163], [5.702, 6.305, 5.368], [0.745, 0.36, 10.836], [5.007, 6.636, 9.807], [7.134, 6.383, 6.241], [8.073, 1.041, 14.215], [3.78, 4.45, 5.113], [2.109, 9.531, 5.253], [1.842, 8.138, 6.094], [5.511, 2.351, 7.767], [9.805, 4.904, 14.275], [2.535, 3.349, 7.067], [4.111, 5.93, 5.764], [8.648, 3.487, 10.315], [6.579, 3.515, 7.544], [9.184, 7.744, 13.404], [0.392, 1.497, 9.774], [4.246, 3.678, 11.457], [10.224, 8.062, 12.208], [8.433, 8.723, 9.727], [4.159, 5.885, 7.388], [8.142, 3.76, 7.266], [2.794, 3.078, 8.636], [1.517, 10.537, 12.222], [3.009, 4.584, 11.099], [1.839, 6.08, 12.531], [8.94, 2.442, 6.666], [2.239, 0.499, 5.951], [9.228, 8.556, 6.608], [8.087, 7.658, 5.839], [5.133, 6.892, 8.231], [8.111, 5.044, 6.241], [3.501, 2.99, 5.803], [4.367, 2.756, 8.836], [4.866, 2.257, 6.293], [10.096, 2.695, 10.564], [2.849, 6.98, 5.445], [8.467, 4.483, 11.537], [3.508, 9.333, 8.126], [3.264, 0.193, 7.232], [6.653, 6.576, 7.783], [2.259, 8.384, 7.663], [7.235, 7.764, 10.158], [2.479, 5.686, 18.088], [7.309, 1.316, 15.655], [4.315, 9.974, 11.039], [0.204, 7.961, 6.151], [2.469, 4.35, 9.588], [7.428, 2.324, 10.44], [6.297, 6.462, 12.245], [5.451, 0.667, 10.855], [6.352, 9.2, 15.253], [8.663, 4.085, 8.777], [6.794, 0.903, 9.928], [3.534, 9.762, 9.646], [0.497, 6.678, 11.887], [5.907, 7.343, 10.988], [1.806, 1.927, 9.149], [0.86, 9.133, 12.719], [9.102, 10.183, 6.356], [2.8, 1.732, 5.02], [9.939, 0.973, 8.585], [9.61, 8.564, 23.314], [6.233, 5.725, 18.221], [7.846, 10.939, 19.987], [6.11, 3.317, 23.317], [0.792, 5.755, 20.025], [0.863, 4.61, 23.688], [2.61, 1.841, 21.927], [4.321, 3.191, 19.883], [9.608, 9.816, 21.731], [2.61, 3.315, 23.314], [4.317, 1.775, 18.383], [9.533, 9.659, 19.572], [4.403, 8.508, 19.672], [9.963, 4.337, 16.264], [7.86, 2.171, 23.741], [2.61, 7.092, 21.929], [6.111, 7.091, 21.928], [7.858, 9.86, 23.689], [7.86, 5.979, 22.216], [7.822, 8.414, 19.783], [9.611, 7.094, 21.925], [0.859, 2.169, 23.739], [0.907, 1.75, 18.648], [5.938, 10.914, 17.957], [2.477, 10.932, 18.053], [9.672, 4.351, 19.672], [2.61, 8.565, 23.316], [4.36, 2.169, 23.74], [0.852, 10.924, 20.138], [7.931, 3.272, 19.618], [9.61, 1.843, 21.928], [9.646, 5.665, 17.95], [9.148, 10.38, 14.491], [4.361, 7.419, 23.741], [5.425, 0.496, 15.128], [6.109, 9.815, 21.732], [9.609, 4.566, 21.734], [8.223, 3.711, 16.306], [7.89, 6.912, 18.404], [6.133, 9.666, 19.546], [6.111, 8.564, 23.316], [2.571, 8.22, 17.804], [0.628, 7.092, 16.172], [4.356, 4.61, 23.689], [7.857, 4.611, 23.691], [9.508, 8.277, 17.905], [6.11, 1.842, 21.929], [4.326, 5.66, 20.082], [7.862, 7.419, 23.741], [4.36, 0.729, 22.216], [9.765, 0.515, 18.044], [2.518, 2.918, 18.101], [2.61, 4.565, 21.731], [2.613, 4.343, 19.628], [6.083, 4.302, 19.617], [0.859, 0.73, 22.213], [8.023, 5.75, 20.076], [4.36, 5.98, 22.216], [4.359, 9.859, 23.689], [7.859, 0.73, 22.216], [6.11, 4.564, 21.733], [2.23, 6.589, 13.965], [2.642, 9.554, 19.562], [0.858, 9.86, 23.687], [3.642, 9.92, 15.018], [4.762, 7.204, 16.06], [2.61, 9.814, 21.731], [9.61, 3.315, 23.317], [0.881, 7.006, 18.311], [0.859, 5.98, 22.216], [0.859, 7.419, 23.741], [4.32, 0.487, 20.035], [2.255, 1.154, 15.442], [6.697, 0.66, 13.394], [1.108, 9.713, 15.631], [6.322, 8.269, 17.786], [1.737, 4.397, 12.256], [4.173, 1.644, 16.302], [2.646, 8.036, 15.532], [0.854, 8.478, 19.697], [6.472, 4.208, 13.868], [-0.442, 3.123, 17.962], [1.32, 1.254, 13.254], [7.836, 1.971, 17.796], [0.098, 3.123, 13.275], [4.36, 6.874, 18.31], [7.637, 7.048, 15.98], [5.933, 3.01, 18.024], [0.87, 3.174, 20.09], [4.416, 1.771, 13.815], [9.637, 8.673, 15.622], [0.721, 2.873, 15.377], [5.792, 2.714, 12.621], [8.707, 2.263, 13.408], [7.876, 5.668, 13.504]]}, "run_times": ["melt and quench of 2 cells with the learned potential PET-MAD, 64 runs (167 atoms): 2,022 to 11,481 s each on 4 vCPUs (AMD EPYC, Intel Xeon).", "r²SCAN relaxation, 128 runs (167 atoms): 419 to 11,751 s each on 16 vCPUs (AMD EPYC, Intel Xeon).", "HSE06 single point, 4 runs (167 atoms): 603 to 1,278 s each on 16 vCPUs (AMD EPYC, Intel Xeon)."]}